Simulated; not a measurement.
{"formula": "MnMoN2", "space_group": "P6_3/mmc", "property": "surface energy and band edges", "of": {"face": "(1 0 -1 0)", "termination": "Mo (out of MoN2), with 2 N (out of MoN2) at 0.85 Å and 2 Mn at 1.69 Å beneath it as cut"}, "method": {"name": "r²SCAN on a slab, with HSE06 for the band edges that are marked so", "program": "dft"}, "notes": ["The cut isn't flat, but goes round some atoms.", "The slab is bare and stoichiometric. A learned potential (PET-OMat) chose its cut and starting positions, from which r²SCAN relaxed it, with its middle held.", "The remaining notes are on the crystal's structure and ground state.", "r²SCAN can choose the wrong magnetic order, or give one to a crystal that really has none."], "caution": "Some of these results are doubtful; see the notes after them.", "values": {"surface_energy_J_per_m2": null, "ionisation_energy_eV": null, "electron_affinity_eV": null}, "structure": {"cell": {"a": 2.926, "c": 10.763}, "sites": [["Mn", "2a", 0, 0, 0], ["Mo", "2c", "1/3", "2/3", 0.25], ["N", "4f", "1/3", "2/3", 0.6303]], "relaxed_in": "r²SCAN", "starting_structure": "a calculated one from the Materials Cloud three-dimensional crystals database, as copied in the data set Massive Atomic Diversity", "slab": {"atoms": 128, "thickness_A": 20.3, "surface_cell": {"a": 5.85, "b": 10.76, "gamma": 90.0}}}, "ground_state": {"method": "r²SCAN", "program": "dft", "energy_above_hull_meV_per_atom": 0, "magnetic_order": "antiferromagnetic"}, "notes_on_the_results": {"notes": ["Those differ slightly, which adds to the error of any difference between the runs, and can by itself fail a check.", "The slab, or the cell that it's set against, may not have kept the crystal's state of spins and orbitals, since the slab has under a quarter of that cell's gap. So its figures are unreliable, and none is given as a value.", "The cut breaks 12.7 Mn–N (2.20 Å), 12.7 Mo–Mo (2.93 Å) and 12.7 Mo–N (2.13 Å) bonds per nm², besides 25.4 Mn–Mo (3.15 to 3.21 Å) and 12.7 Mn–Mn (2.87 to 2.99 Å) contacts, for the two new faces together.", "The remaining notes are on the crystal's structure and ground state.", "A non-collinear magnetic order, of which none was calculated, is likely to be lower.", "In its magnetic order, a distortion shifts atoms by up to 0.06 Å, which is averaged out in the structure that is given.", "Without a U, the gap in r²SCAN of a compound with moments on an open d shell can be several times too narrow."], "on_the_method": {"known_error": "None applies, since it gives no value."}}, "run_times": {"this_property": ["The learned potential PET-OMat, first guess at the structure, which DFT may not use (32 atoms): 9 s on 4 vCPUs (Intel Xeon).", "The learned potential PET-OMat, screening and relaxations of candidate slabs, 6 runs: from 11 s (at most 96 atoms) to 7.1 min (at most 96 atoms, 7 faces) on 16 vCPUs (AMD EPYC), summing to 17 min.", "r²SCAN relaxation in a fixed cell, 9 runs (spin-polarised, cell with vacuum): from 40 s (32 atoms, 20 k-points, 5 steps) to 21 min (160 atoms, 14 k-points, 6 steps) on 16 vCPUs (AMD EPYC), summing to 44 min.", "r²SCAN relaxation in a fixed cell, 3 runs (14 k-points, spin-polarised, cell with vacuum): from 8.7 min (160 atoms, 5 steps) to 44 min (256 atoms, 7 steps) on 32 vCPUs, summing to 68 min.", "r²SCAN single point, 12 runs (spin-polarised): from 16 s (32 atoms, 120 k-points) to 28 min (160 atoms, 30 k-points, cell with vacuum) on 16 vCPUs (AMD EPYC), summing to 75 min.", "r²SCAN single point with band energies, 2 runs (spin-polarised): 14 s (32 atoms, 64 k-points, bands at 1 k-point) and 11 min (128 atoms, 60 k-points, bands at 18 k-points, cell with vacuum) on 16 vCPUs (AMD EPYC).", "r²SCAN single point with band energies (32 atoms, 24 k-points, bands at 1 k-point, spin-polarised): 21 s on 4 vCPUs (AMD EPYC).", "HSE06 single point with band energies (32 atoms, 24 k-points, bands at 5 k-points, spin-polarised): 55 s on 16 vCPUs (AMD EPYC).", "PBEsol+U single point (32 atoms, 8 k-points, spin-polarised): 7 s on 4 vCPUs (AMD EPYC).", "HSE06 single point (32 atoms, 24 k-points, spin-polarised): 3.5 min on 16 vCPUs (AMD EPYC).", "HSE06 single point (96 atoms, 8 k-points, spin-polarised, cell with vacuum): 14 min on 32 vCPUs (AMD EPYC).", "HSE06 single point (32 atoms, 16 k-points, spin-polarised, cell with vacuum): 3.1 min on 16 vCPUs (AMD EPYC).", "r²SCAN single point, out of memory, 2 runs (256 atoms, 30 k-points, spin-polarised, cell with vacuum): 29 to 34 s each on 16 vCPUs (AMD EPYC).", "Together these used 86 vCPU-hours.", "These runs were for 4 cuts of its faces together."]}}